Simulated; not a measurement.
{"material": "amorphous Mg₂Ta₂O₇ on 4H-SiC", "family": "amorphous insulators on GaN and silicon carbide", "design": {"channel": "4H-SiC", "host": "Ta", "guest": "Mg", "share": 0.5, "nitrogen": 0}, "what": "one cell of amorphous Mg₂Ta₂O₇", "formula": "Mg20Ta20O70", "method": "Quenched from the melt with the learned potential PET-MAD, which also gave the vibrations, and relaxed with its cell in r²SCAN (our DFT code). The gap with vibrations is from one snapshot, so its difference from the gap at rest is noisy. A gap is at Γ. It passes over one filled level for every 20 anions, and up to as many empty ones that are spread over fewer than ten atoms. The optical permittivity is from r²SCAN in VASP.", "check_against_measurements": {"summary": "Barriers for holes were compared with 18 photoemission values from three groups, mostly of simple oxides on GaN. A change of insulator within one group's values was 0.63 eV off, against 1.03 eV for predicting no change, but among the metal oxides alone it was hardly better than predicting no change. Barriers for electrons failed the same check (1.6 eV off, no better than no change), and oxynitrides, the interface's own dipole and the other properties are unchecked.", "properties": {"barrier for holes": {"bar": "missed, with an error in a change of 0.63 eV, where 0.5 was allowed and predicting no change gives 1.03", "least_change_taken_as_resolved": "0.65 eV"}}, "failed": {"barrier for electrons": "an error in a change of 1.63 eV, against a bar of 0.50 and 1.60 for predicting no change"}}, "known_limit": "Against 12 measured cases on GaN and SiC, ten of this method's conduction edges were within about 0.8 eV, as often high as low. MgO's was about 3 eV too low, and that of an oxide of Al and Ti 1.5 eV too high. So a change in the barrier for electrons between insulators was no better than predicting none.", "caveats": ["By our own rule, a cell is partly crystallised if its cations' strongest Bragg peak is over half a perfect crystal's. Glassy ones have 0.15 to 0.4 of it, and some lie between.", "The hybrid's gaps of these glasses can miss those of real films by about 2 eV either way. Silica's is 9.9 eV against a measured 8.9 (Afanas'ev and Stesmans, 2000), and MgO's barriers on GaN are 2.3 eV for holes and 0.1 for electrons, against a measured 1.2 and 2.8 (Supardan and colleagues, 2019)."], "quench_ps": 15.3, "partly_crystallised": false, "density_g_cm3": 5.877, "optical_permittivity_zz": 3.471, "gap_ev": {"r2scan": 4.062, "hse06": 5.156, "dielectric_dependent_pbe0": 6.285, "dielectric_dependent_pbe0_with_vibrations": 6.277}, "cations": {"Mg": {"anions_around": 4.85, "median_bond_angstrom": 2.036}, "Ta": {"anions_around": 5.65, "median_bond_angstrom": 1.962}}, "largest_force_left_ev_angstrom": 0.038, "structure_from_learned_potential": {"lattice_angstrom": [[11.409, 0.0, 0.0], [0.0, 11.409, 0.0], [0.0, 0.0, 11.409]], "sites_fractional": [["O", 0.5456, 0.0602, 0.949], ["O", 0.8752, 0.5349, 0.3114], ["O", 0.5673, 0.808, 0.9562], ["O", 0.4508, 0.954, 0.768], ["O", 0.6319, 0.1508, 0.5509], ["Mg", 0.9188, 0.0788, 0.4133], ["O", 0.0933, 0.3374, 0.7216], ["O", 0.0843, 0.2358, 0.0021], ["O", 0.373, 0.754, 0.3343], ["Ta", 0.0911, 0.2129, 0.1837], ["O", 0.2446, 0.5561, 0.3429], ["Mg", 0.5397, 0.0476, 0.1255], ["O", 0.5879, 0.8249, 0.309], ["O", 0.0591, 0.9636, 0.4588], ["Mg", 0.7071, 0.4169, 0.0247], ["O", 0.8292, 0.2424, 0.3906], ["Mg", 0.9791, 0.6883, 0.675], ["Ta", 0.988, 0.5782, 0.955], ["Mg", 0.2034, 0.0842, 0.4207], ["Ta", 0.4658, 0.1592, 0.4608], ["Mg", 0.9176, 0.2848, 0.9947], ["O", 0.7138, 0.4532, 0.4444], ["O", 0.5663, 0.2928, 0.4011], ["Mg", 0.5863, 0.727, 0.6317], ["O", 0.7627, 0.2931, 0.907], ["O", 0.323, 0.74, 0.7389], ["O", 0.27, 0.1995, 0.8201], ["O", 0.9473, 0.2983, 0.1788], ["O", 0.1259, 0.5092, 0.9053], ["O", 0.2317, 0.7989, 0.5277], ["O", 0.2656, 0.9933, 0.9666], ["Mg", 0.0545, 0.8202, 0.1363], ["O", 0.2365, 0.394, 0.5557], ["O", 0.8011, 0.7339, 0.3555], ["O", 0.5443, 0.3139, 0.786], ["O", 0.4575, 0.4261, 0.2049], ["Ta", 0.0437, 0.0241, 0.6604], ["Ta", 0.749, 0.8841, 0.3106], ["Ta", 0.4357, 0.8982, 0.3824], ["O", 0.9879, 0.8654, 0.6822], ["Ta", 0.2581, 0.2634, 0.6669], ["O", 0.4069, 0.2209, 0.609], ["O", 0.8848, 0.8444, 0.1912], ["O", 0.1598, 0.1499, 0.5864], ["O", 0.3846, 0.1198, 0.1349], ["Ta", 0.2679, 0.6717, 0.2366], ["O", 0.6965, 0.6739, 0.1316], ["Mg", 0.8558, 0.6629, 0.2018], ["Ta", 0.292, 0.9732, 0.1297], ["O", 0.696, 0.0796, 0.7695], ["O", 0.0616, 0.161, 0.3381], ["O", 0.2079, 0.9602, 0.6947], ["O", 0.5567, 0.4728, 0.9678], ["Ta", 0.0945, 0.8042, 0.4498], ["Mg", 0.3667, 0.2771, 0.1883], ["O", 0.0532, 0.403, 0.4409], ["Ta", 0.3414, 0.8735, 0.6585], ["Ta", 0.8406, 0.9717, 0.0744], ["Mg", 0.3823, 0.0798, 0.878], ["O", 0.5386, 0.5778, 0.7116], ["O", 0.6772, 0.9303, 0.1378], ["O", 0.2521, 0.562, 0.1102], ["Ta", 0.6095, 0.9346, 0.8522], ["Ta", 0.6887, 0.2423, 0.7762], ["O", 0.1344, 0.0525, 0.1438], ["Ta", 0.4766, 0.4741, 0.8124], ["O", 0.9902, 0.9227, 0.0067], ["O", 0.3401, 0.2251, 0.3767], ["O", 0.5261, 0.0459, 0.3428], ["Ta", 0.829, 0.597, 0.4663], ["Mg", 0.9301, 0.875, 0.8479], ["O", 0.2275, 0.8137, 0.1254], ["O", 0.9418, 0.6917, 0.8447], ["Mg", 0.9337, 0.3806, 0.328], ["O", 0.4459, 0.6614, 0.1437], ["O", 0.4706, 0.8267, 0.5383], ["O", 0.1237, 0.5904, 0.6667], ["Mg", 0.7364, 0.0059, 0.6117], ["Mg", 0.246, 0.591, 0.7897], ["Ta", 0.5676, 0.7714, 0.1204], ["Mg", 0.1993, 0.3391, 0.9104], ["Mg", 0.7996, 0.2069, 0.2082], ["Mg", 0.2216, 0.3917, 0.3827], ["O", 0.4471, 0.9018, 0.1506], ["O", 0.0106, 0.0596, 0.8128], ["O", 0.2886, 0.9676, 0.3136], ["O", 0.336, 0.3549, 0.0188], ["Mg", 0.6057, 0.4146, 0.2849], ["O", 0.8279, 0.0405, 0.2536], ["O", 0.721, 0.6673, 0.5571], ["Ta", 0.0744, 0.4474, 0.6009], ["O", 0.9733, 0.7062, 0.5014], ["O", 0.2026, 0.3214, 0.2208], ["O", 0.325, 0.4193, 0.7606], ["O", 0.7749, 0.9214, 0.9247], ["Mg", 0.1066, 0.0634, 0.9554], ["O", 0.8515, 0.1311, 0.0502], ["O", 0.3761, 0.0164, 0.5079], ["O", 0.6983, 0.335, 0.1709], ["O", 0.9147, 0.5171, 0.5948], ["Ta", 0.712, 0.2918, 0.4922], ["O", 0.1146, 0.7523, 0.2962], ["O", 0.9041, 0.0844, 0.5912], ["Ta", 0.399, 0.4984, 0.0636], ["O", 0.7642, 0.3187, 0.6506], ["O", 0.7697, 0.9529, 0.4529], ["O", 0.878, 0.4635, 0.9881], ["O", 0.9972, 0.6601, 0.0936], ["O", 0.3778, 0.5756, 0.9065], ["O", 0.6621, 0.8675, 0.7082]]}, "structure_after_r2scan": {"lattice_angstrom": [[11.274, -0.142, 0.073], [-0.142, 11.347, 0.229], [0.073, 0.229, 11.548]], "sites_fractional": [["O", 0.5672, 0.0857, 0.924], ["O", 0.8684, 0.5332, 0.3155], ["O", 0.5653, 0.819, 0.9605], ["O", 0.4561, 0.962, 0.7633], ["O", 0.625, 0.1327, 0.5427], ["Mg", 0.9196, 0.0787, 0.4121], ["O", 0.0833, 0.3338, 0.7159], ["O", 0.083, 0.2441, 0.0013], ["O", 0.3741, 0.7529, 0.3304], ["Ta", 0.0913, 0.2189, 0.181], ["O", 0.2424, 0.5541, 0.3405], ["Mg", 0.5511, 0.0583, 0.1016], ["O", 0.5885, 0.8282, 0.3059], ["O", 0.0617, 0.961, 0.4593], ["Mg", 0.7028, 0.4121, 0.0287], ["O", 0.8239, 0.2411, 0.3991], ["Mg", 0.9775, 0.6886, 0.6774], ["Ta", 0.9892, 0.5806, 0.9595], ["Mg", 0.2043, 0.0841, 0.4173], ["Ta", 0.4633, 0.1547, 0.4653], ["Mg", 0.9158, 0.2898, 0.9937], ["O", 0.7136, 0.4494, 0.4564], ["O", 0.561, 0.2977, 0.4153], ["Mg", 0.5758, 0.7135, 0.6308], ["O", 0.7539, 0.2902, 0.9145], ["O", 0.3409, 0.7357, 0.7299], ["O", 0.2516, 0.1953, 0.8217], ["O", 0.9462, 0.3029, 0.1817], ["O", 0.1249, 0.5121, 0.9058], ["O", 0.2353, 0.798, 0.5269], ["O", 0.2814, 0.0048, 0.965], ["Mg", 0.058, 0.8235, 0.1334], ["O", 0.2381, 0.3963, 0.5563], ["O", 0.8064, 0.7349, 0.3564], ["O", 0.5177, 0.2921, 0.8103], ["O", 0.4604, 0.4299, 0.2043], ["Ta", 0.0416, 0.0219, 0.6569], ["Ta", 0.7536, 0.8851, 0.3095], ["Ta", 0.4336, 0.8975, 0.3813], ["O", 0.9775, 0.8646, 0.6834], ["Ta", 0.252, 0.2633, 0.666], ["O", 0.401, 0.2122, 0.6138], ["O", 0.8881, 0.8472, 0.1879], ["O", 0.1593, 0.1491, 0.5836], ["O", 0.3992, 0.1282, 0.1312], ["Ta", 0.2676, 0.6723, 0.2331], ["O", 0.6968, 0.6833, 0.1372], ["Mg", 0.857, 0.6649, 0.2049], ["Ta", 0.2978, 0.9825, 0.1269], ["O", 0.71, 0.0664, 0.758], ["O", 0.0635, 0.1622, 0.3357], ["O", 0.206, 0.951, 0.6947], ["O", 0.5577, 0.4742, 0.969], ["Ta", 0.1003, 0.8033, 0.445], ["Mg", 0.3718, 0.2767, 0.1957], ["O", 0.0511, 0.4038, 0.443], ["Ta", 0.3453, 0.8779, 0.6552], ["Ta", 0.8474, 0.9741, 0.0697], ["Mg", 0.3917, 0.0961, 0.8629], ["O", 0.5399, 0.5564, 0.71], ["O", 0.6817, 0.9386, 0.1347], ["O", 0.2494, 0.565, 0.1089], ["Ta", 0.6158, 0.9307, 0.84], ["Ta", 0.6645, 0.2177, 0.8083], ["O", 0.1439, 0.0632, 0.141], ["Ta", 0.4721, 0.4615, 0.8205], ["O", 0.9988, 0.9297, 0.0038], ["O", 0.3376, 0.2241, 0.378], ["O", 0.5233, 0.0477, 0.349], ["Ta", 0.8259, 0.5945, 0.4692], ["Mg", 0.9356, 0.8773, 0.8509], ["O", 0.2319, 0.8211, 0.1235], ["O", 0.9446, 0.6938, 0.8481], ["Mg", 0.931, 0.3792, 0.3318], ["O", 0.4431, 0.6656, 0.1422], ["O", 0.4753, 0.8297, 0.5357], ["O", 0.1232, 0.591, 0.6665], ["Mg", 0.7403, 0.0006, 0.6046], ["Mg", 0.2492, 0.591, 0.7846], ["Ta", 0.5679, 0.7792, 0.1244], ["Mg", 0.2021, 0.3464, 0.9084], ["Mg", 0.7982, 0.2048, 0.214], ["Mg", 0.221, 0.3872, 0.3839], ["O", 0.4539, 0.9127, 0.1471], ["O", 0.0143, 0.0583, 0.8072], ["O", 0.2885, 0.9677, 0.3113], ["O", 0.3372, 0.3583, 0.0184], ["Mg", 0.6077, 0.4122, 0.2894], ["O", 0.8378, 0.0403, 0.2549], ["O", 0.7148, 0.6637, 0.554], ["Ta", 0.0715, 0.45, 0.5993], ["O", 0.9764, 0.7052, 0.5039], ["O", 0.2057, 0.3259, 0.2188], ["O", 0.3144, 0.415, 0.767], ["O", 0.7792, 0.922, 0.9252], ["Mg", 0.1251, 0.0826, 0.9371], ["O", 0.8505, 0.1358, 0.052], ["O", 0.3643, 0.0106, 0.5079], ["O", 0.6902, 0.3259, 0.1748], ["O", 0.9099, 0.5132, 0.599], ["Ta", 0.7067, 0.2855, 0.5059], ["O", 0.1149, 0.7511, 0.2935], ["O", 0.9054, 0.0839, 0.5855], ["Ta", 0.3979, 0.5025, 0.0641], ["O", 0.7278, 0.2974, 0.6697], ["O", 0.7715, 0.9473, 0.451], ["O", 0.8738, 0.4647, 0.9911], ["O", 0.9991, 0.6621, 0.0944], ["O", 0.378, 0.5736, 0.9038], ["O", 0.6597, 0.85, 0.711]]}, "run_times": ["r²SCAN and HSE06 on the channel's crystal in our DFT code (8 atoms): 8 s on 16 vCPUs (Intel Xeon).", "melt, quench and vibrations of the glass with PET-MAD, 6 runs (110 atoms): 1,496 to 3,610 s each on 4 vCPUs (AMD EPYC).", "r²SCAN relaxation of the glass in our DFT code, 6 runs (110 atoms): 138 to 618 s each on 16 vCPUs (AMD EPYC, Intel Xeon).", "levels of the glass in our DFT code, once with HSE06 and twice with dielectric-dependent PBE0, 6 runs (110 atoms): 251 to 332 s each on 16 vCPUs (AMD EPYC).", "melt and quench of the insulator on the channel with PET-MAD, 10 runs (279 atoms): 734 to 1,786 s each on 16 vCPUs (AMD EPYC, Intel Xeon).", "r²SCAN relaxation of the stack in our DFT code, 10 runs (375 atoms): 192 to 468 s each on 16 vCPUs (AMD EPYC, Intel Xeon)."]}